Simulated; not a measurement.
{"formula": "PdSnS4", "space_group": "C2/m", "property": "Bader charges", "method": {"name": "r²SCAN+rVV10, with Bader's analysis of the density", "program": "our DFT code", "known_error": "In our tests on over 100 crystals, our DFT code's and VASP's mean charges of an element differed by 0.01 e in the median, and by about 0.3 e at most, in perchlorates, where our DFT code's match a calculation with all the electrons."}, "notes": ["Sites are numbered by element in the order of the structure's list, and are given only where an element's atoms differ by 0.05 e or more.", "A Bader charge is not an oxidation state: in a salt it's usually smaller, and in an alloy it also counts how the atoms share the space.", "Our own script averages the atoms' charges, and gives any maximum of the density on a bond between two like atoms of a non-metal or metalloid to those atoms.", "The values leave out spin–orbit coupling."], "caution": "The crystal's structure or ground state is in some doubt; see the notes after the results.", "values": {"mean_charges_e": {"Pd": 0.6, "Sn": 1.67, "S": -0.57}, "charges_of_unlike_sites_e": {"S1": -0.67, "S2": -0.46}, "mean_basin_volumes_Å3": {"Pd": 13.9, "Sn": 14.3, "S": 23.9}}, "structure": {"cell": {"a": 11.286, "b": 3.605, "c": 6.189, "beta": 100.65}, "sites": [["Pd", "2a", 0, 0, 0], ["Sn", "2d", 0, 0.5, 0.5], ["S", "4i", 0.1268, 0, 0.3572], ["S", "4i", 0.3819, 0, 0.1071]], "relaxed_in": "r²SCAN+rVV10", "starting_structure": "a calculated one from the Alexandria database"}, "ground_state": {"method": "r²SCAN+rVV10", "program": "our DFT code", "energy_above_hull_meV_per_atom": 37, "magnetic_order": "none"}, "notes_on_the_results": {"notes": ["The remaining notes are on the crystal's structure and ground state.", "At its size, the gap in r²SCAN+rVV10 is typically 20 to 40% too narrow, by our tests, and can be under half the real one."]}, "run_times": {"this_property": ["Our DFT code, r²SCAN+rVV10 single point with Bader charges (6 atoms, 300 k-points): 16 s on 4 vCPUs (AMD EPYC)."]}}